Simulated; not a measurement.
{"formula": "V5MoAl2", "space_group": "P-4m2", "property": "magnetic ground state among collinear orders", "method": {"name": "r²SCAN", "program": "dft", "known_error": "On metals of V to Ni other than oxides and halides in our tests, it told rightly whether a magnet has a net moment or is an antiferromagnet in 82 of 96, made strong magnets' net moments 14% too large on average, and gave moments to 13 of 22 that have no magnetic order. Its competing phases and elements may have used any of our builds. Put on one zero, their energies agreed within 0.13 meV per atom in nine of ten, but about one magnetic run in fifty ended in another state."}, "notes": ["The moments are spins alone, and a site's is that within a sphere whose radius is about 0.4 of its atom's shortest bond.", "A label such as V1 counts that element's sites, in the structure's order.", "Moments that are too large can reverse the polarisation's sign, as they do in iron.", "In our tests r²SCAN made most magnetic metals' net moments too large, a few by over half. A weak moment can be several times too large, and even a large one may not be real."], "caution": "Some of these results are doubtful; see the notes after them.", "values": {"magnetic_order": "ferromagnetic", "kind_of_order_is_decided_in_this_method": false, "net_moment_μB_per_formula_unit": 2.74, "magnetisation_T": 0.29, "site_moments_μB": {"V1": 0.61, "V2": 0.36, "Mo": -0.08}, "spin_polarisation_at_fermi_level_percent": -35, "list_of_orders": [{"order": "parallel spins", "energy_meV_per_magnetic_atom": 0}, {"order": "spins opposed in 2/3 of the V1–V1 pairs at 4.81 Å (0.8 μB on only 1/5 of the V)", "energy_meV_per_magnetic_atom": 11.6}, {"order": "no moments", "energy_meV_per_magnetic_atom": 14.9}, {"order": "spins opposed in all of the V2–V2 pairs at 2.37 Å (0.2 μB on only 4/5 of the V)", "energy_meV_per_magnetic_atom": 16.1}]}, "structure": {"cell": {"a": 4.817, "c": 4.808}, "sites": [["V", "1a", 0, 0, 0], ["V", "4k", 0.2535, 0.5, 0.2538], ["Mo", "1d", 0, 0, 0.5], ["Al", "2g", 0, 0.5, 0.7535]], "relaxed_in": "r²SCAN", "starting_structure": "a calculated one from the Open Quantum Materials Database"}, "ground_state": {"method": "r²SCAN", "program": "dft", "energy_above_hull_meV_per_atom": 75}, "notes_on_the_results": {"notes": ["By their coarse meshes of k-points, the list's energies can be several meV off.", "The polarisation is averaged over about 0.1 eV, and is negative since it favours the minority spin.", "The magnetic order is undecided, since the lowest states are too close to rank with confidence. One of them has no moments, and the values are for another.", "This is the lowest state found from 14 collinear starts. The list's distances and energies, per V, are from rougher runs with fewer k-points, on the structure relaxed from parallel spins. With the two compared states relaxed and with the full k-points, the best other state, which has no moments, lies 3.9 meV per V higher. The list leaves out further states, from +16.1 up."]}}